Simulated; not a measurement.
{"formula": "Zr2Co2Ge", "space_group": "C2/c", "property": "magnetic ground state among collinear orders", "method": {"name": "r²SCAN", "program": "dft", "known_error": "On metals of V to Ni other than oxides and halides in our tests, it told rightly whether a magnet has a net moment or is an antiferromagnet in 82 of 96, made strong magnets' net moments 14% too large on average, and gave moments to 13 of 22 that have no magnetic order. Its competing phases and elements may have used any of our builds. Put on one zero, their energies agreed within 0.13 meV per atom in nine of ten, but about one magnetic run in fifty ended in another state."}, "notes": ["The moments are spins alone, and a site's is that within a sphere whose radius is about 0.4 of its atom's shortest bond.", "r²SCAN puts the magnetic metals Cr, Fe and Co too low in energy beside many of their compounds, so one that has been made can seem unstable, most of all where that element is among its competing phases.", "Plain r²SCAN's moments in the antiferromagnetic metals that we tested were about right where the measured ones are large, but 1 to 2 μB too high where those are about 2 μB or less. Plain r²SCAN also gives moments, small or large, to many metals that have no magnetic order."], "caution": "Some of these results are doubtful; see the notes after them.", "structure": {"cell": {"a": 8.863, "b": 5.049, "c": 7.26, "beta": 103.75}, "sites": [["Zr", "8f", 0.1452, 0.1482, 0.1466], ["Co", "8f", 0.1419, 0.3594, 0.5034], ["Ge", "4e", 0, 0.6567, 0.25]], "relaxed_in": "r²SCAN", "starting_structure": "a calculated one from the Alexandria database"}, "values": {"magnetic_order": "antiferromagnetic", "kind_of_order_is_decided_in_this_method": true, "net_moment_μB_per_formula_unit": 0.0, "site_moments_μB": {"Co": [0.83, -0.83]}, "list_of_orders": [{"order": "the ground state's order (spins opposed in all of the Co–Co pairs at 2.81 Å and 2/3 at 3.86 Å)", "energy_meV_per_magnetic_atom": -1.0}, {"order": "no moments", "energy_meV_per_magnetic_atom": 0}]}, "ground_state": {"method": "r²SCAN", "program": "dft", "energy_above_hull_meV_per_atom": 111}, "notes_on_the_results": {"notes": ["By their coarse meshes of k-points, the list's energies can be several meV off.", "Spins are parallel out to 2.22 Å, and opposed in all of the Co–Co pairs at 2.88 Å and in all at 3.90 Å. The spins form (1 0 −1) layers 1.4 to 1.7 Å apart, two up and two down. DFT often gives a metal weak moments that the real one lacks, so this one's may not be real.", "This is the lowest state found from 11 collinear starts. The list's distances and energies, per Co, are from rougher runs with fewer k-points, on the structure to which parallel spins first relaxed. With the two compared states relaxed and with the full k-points, this state lies 7.4 meV per Co below parallel spins.", "Parallel spins gain 7.4 meV per Co over the state without moments, to which they first led, when they are relaxed from the opposed order's symmetrised structure and larger moments. That shifts atoms by up to 0.04 Å, and the gain includes any tilts or other moves that come with it. The comparison of the orders is with that state."]}}